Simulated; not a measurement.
{"formula": "Cs5Au2", "space_group": "C2/c", "property": "Mössbauer parameters", "of": {"nucleus": "197Au"}, "method": {"name": "r²SCAN", "program": "dft", "known_error": "Those of linear gold(I) were 11 to 38% too small, and those of square-planar gold(III) up to 1.9 mm/s off, most of all where the measured one is near zero. These runs use the DFT code's usual PAW data, as the ground state did."}, "notes": ["The hyperfine field rests on the calculated magnetic order, leaves out its orbital and dipolar parts, which can be as large, and isn't given as a value. It has hardly been tested at this nucleus, and may be several times off.", "Spin–orbit coupling is left out, which can move the gradients at and beside Au. In our tests it moved some heavy elements' by next to nothing, and Bi's in Bi₂Se₃ by over half.", "The gradients are those of the magnetic state, whose order, uneven filling of the orbitals or slight distortion can give a site a gradient or an asymmetry that the structure's symmetry forbids.", "The line was fitted to shifts from −1.47 to +2.45 mm/s, so one outside that range may be further off."], "caution": "The crystal's structure or ground state is in some doubt; see the notes after the results.", "values": {"sites": {"Au": {"isomer_shift_mm_per_s": null, "quadrupole_splitting_mm_per_s": 0.2, "Vzz_1e21_V_per_m2": 1.71, "asymmetry": 0.8, "Vzz_axis": "at 38° to its shortest bond (to Cs)", "contact_hyperfine_field_T": null}}}, "structure": {"cell": {"a": 19.73, "b": 8.699, "c": 9.813, "beta": 96.64}, "sites": [["Cs", "4e", 0, 0.0639, 0.25], ["Cs", "8f", 0.0836, 0.3893, 0.917], ["Cs", "8f", 0.2185, 0.0745, 0.3318], ["Au", "8f", 0.1032, 0.2158, 0.5804]], "relaxed_in": "r²SCAN", "starting_structure": "a calculated one from the Alexandria database"}, "ground_state": {"method": "r²SCAN", "program": "dft", "energy_above_hull_meV_per_atom": null, "magnetic_order": "ferromagnetic"}, "notes_on_the_results": {"notes": ["The parameters are for atoms at rest. Velocities are for the γ ray of 77.3 keV. The splitting has the sign of eQVzz, for the ground level's tabulated quadrupole moment Q of +547 mb (Stone, IAEA, INDC(NDS)-0833, 2021).", "At Au the isomer shift comes out as +7.44 mm/s.", "At Au the calculation gives a contact hyperfine field of −3.3 T, counted as positive along the crystal's net spin moment.", "The isomer shift is against a source in Pt, from the density at the nucleus by a straight line that is fitted to the measured shifts of 12 sites. It misses those by nearly a fifth of their range, so the shift isn't given as a value.", "The remaining notes are on the crystal's structure and ground state.", "DFT often gives a metal weak moments that the real one lacks, so this one's may not be real.", "We don't give the energy above the hull, which is in doubt."]}, "run_times": {"this_property": ["r²SCAN single point with electric field gradients (14 atoms, 240 k-points, spin-polarised): 2.7 min on 16 vCPUs (Intel Xeon).", "r²SCAN single point with electric field gradients on a coarser k-mesh as a check (14 atoms, 120 k-points, spin-polarised): 70 s on 16 vCPUs (Intel Xeon).", "Together these used 62 vCPU-minutes."]}}